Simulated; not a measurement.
{"formula": "K3NaMo2O8", "space_group": "P-3m1", "property": "spin–orbit splittings at the band edges", "method": {"name": "r²SCAN with spin–orbit coupling", "program": "dft", "known_error": "In our tests on 11 semiconductors with no atom heavier than tellurium, r²SCAN's split-off energies were typically 5% under the measured ones (in Carrier and Wei, arXiv:cond-mat/0403409), while its gaps are usually too narrow, and its spin splittings have had only one test against measurement (Sakano et al., arXiv:1205.3005)."}, "notes": ["The bands, and so the gap, were made self-consistent with spin–orbit coupling, with no atom moved.", "The crystal has an inversion, which with time reversal keeps every level twofold, so no band's spins are split.", "The remaining notes are on the crystal's structure and ground state.", "In a wide-gap oxide of Ti, V, Nb, Ta, Mo or W, the gap in r²SCAN is typically 0 to 15% below the measured edge of absorption, by our tests."], "structure": {"cell": {"a": 5.995, "c": 7.618}, "sites": [["K", "1a", 0, 0, 0], ["K", "2d", "1/3", "2/3", 0.3484], ["Na", "1b", 0, 0, 0.5], ["Mo", "2d", "1/3", "2/3", 0.7863], ["O", "2d", "1/3", "2/3", 0.0168], ["O", "6i", 0.1748, 0.8252, 0.7001]], "relaxed_in": "r²SCAN", "starting_structure": "a calculated one from the Materials Cloud three-dimensional crystals database, as copied in the data set Massive Atomic Diversity"}, "values": {"r²SCAN_gap_without_the_coupling_eV": 4.97, "r²SCAN_gap_with_the_coupling_eV": 4.96, "valence_top_at": "Γ", "conduction_bottom_at": "M", "valence_spin_splitting_meV": 0, "valence_spin_splitting_coefficient_α_eV_Å": 0, "conduction_spin_splitting_meV": 0, "conduction_spin_splitting_coefficient_α_eV_Å": 0}, "ground_state": {"method": "r²SCAN", "program": "dft", "energy_above_hull_meV_per_atom": 5, "magnetic_order": "none"}, "notes_on_the_results": {"notes": ["Without the coupling, neither edge is a threefold level that lies clear of the other bands, so no split-off energy is given."]}, "run_times": {"this_property": ["r²SCAN+SOC single point with band energies (14 atoms, 36 k-points, with a search for the band edges over many further k-points): 12 s on 16 vCPUs (AMD EPYC)."]}}